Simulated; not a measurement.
{"material": "amorphous SiO₂/largely crystalline HfO₂ with an oxide layer of 50% Hg and 50% Mo", "family": "dipole layers between amorphous silica and largely crystalline hafnia", "design": {"dopant": "Mo", "codopant": "Hg", "share": 50}, "added_cations_1e14_per_cm2": {"Hg": 3.63, "Mo": 3.63}, "method": "Learned potentials made this structure. NEP89 quenched the two films, and PET-MAD relaxed them, and then, with every mass set to 25 u, melted the middle of the stack at 5000 K, held it at 3200 K for 4.5 ps, cooled it to 1400 K in 9 ps and then to 100 K, and relaxed it. r²SCAN at 500 eV (PAW, Γ point, dipole correction) then relaxed it for up to 12 steps, towards 0.12 eV/Å. Atoms tagged 0 stayed where the potentials put them, and those tagged 2 moved as one body. The undoped stacks' and crystalline oxides' values were calculated beforehand in the DFT code, with the same PAW files. A threshold shift is the vacuum step of a blank, which is the same stack with a layer of HfO₂, less this stack's.", "check_against_measurements": "This method missed its check: for six elements, differences between mean shifts were 0.32 V off, where 0.25 was allowed and predicting no change gives 0.44. That supports a large change's direction, and not its size. The other quantities are unchecked. No measured shift was compared for Hg. No measured shift was compared for Mo.", "limits": "There is no silicon channel, gate metal or fixed charge, and the layer was put at the interface by hand. The potentials have no explicit long-range electrostatics. PET-MAD's energies favour large dipoles more than r²SCAN's do, so it probably exaggerates differences between layers. The slab's free faces can set its gap. The melt's height is fixed by an assumed volume for each oxide, which the added thickness mostly repeats.", "note": "This is one small glass. Its step scatters from glass to glass by 0.6 to 1.2 V, depending on the layer, so only the mean of many is a prediction. A state's shares are as the DFT code divides it among the atoms, and another division would give other shares.", "zero_of_the_shifts": "The blank only adds HfO₂ to HfO₂, which should shift nothing, yet its vacuum step lies 0.26 ± 0.05 V from that of the stack with no layer, for an unknown cause. So the zero of these shifts is unsure by about that much, and those from the blank were mostly more negative than the measured ones.", "threshold_shift_of_all_cells_V": {"mean": -0.669, "standard_error": 0.073, "cells": 98, "mean_from_the_stack_with_no_layer": -0.416}, "r2SCAN": {"vacuum_step_hafnia_less_silica_eV": -1.495, "slab_gap_eV": 2.491, "highest_filled_state_shares": {"O": 0.94, "Si": 0.02, "Hf": 0.02, "Hg": 0.01, "Mo": 0.0}, "lowest_empty_state_shares": {"O": 0.38, "Si": 0.0, "Hf": 0.03, "Hg": 0.0, "Mo": 0.59}, "threshold_shift_V": 0.205, "largest_force_left_eV_per_angstrom": 0.154, "dopants": {"Hg": {"effective_coordination_number": 2.2, "oxygen_bond_angstrom": 2.033, "share_of_its_oxygens_on_Si": 0.25, "share_of_its_oxygens_on_Hf": 0.5}, "Mo": {"effective_coordination_number": 3.95, "oxygen_bond_angstrom": 1.787, "share_of_its_oxygens_on_Si": 0.0, "share_of_its_oxygens_on_Hf": 0.56}}, "Si_O_Si_bridges": 46, "oxygens_on_one_Si": 4, "O_O_bonds": 0}, "structure_from_the_learned_potentials": {"cell_angstrom": [10.5, 10.5, 30.0], "elements": "O O O Si O Si Si Si Si O O O Si O O Si O O Si O Si O O Si O Si O Si O Si O O O O O Si O O Si O Si O O O O O O Si O O O O O O O Si O Si Si Si Si O Si O O O O O Si O O O O Hf O Hf Hf O O O O O O O O O Hf Hf O O O Hf O Hf O O O O Hf O Hf O O O Hf O Hf Hf O O O O Hf Hf Hf O Hf Hf O Hf O O O Hf Hf Hf O O O Hf O Hf O O O O O O O O Hf O O O O O O Hg Hg O Mo O O Mo Mo O Mo O O O O O Hg O Hg O O O", "tags": "101001111001011111000011000010001111110101010010000100011110101101010100221221221222211121211122222122112111212212211112111122121221112121111222111111111111111111111111", "positions_angstrom": [[3.118, 5.127, 10.215], [8.64, 5.703, 7.584], [2.297, 9.831, 9.19], [5.654, 4.928, 6.774], [6.681, 10.021, 8.883], [5.947, 0.924, 9.139], [0.518, 4.024, 12.029], [4.208, 5.21, 11.451], [1.727, 4.87, 9.348], [6.353, 4.644, 8.22], [8.553, 8.902, 7.465], [0.768, 2.452, 12.269], [1.719, 0.686, 8.565], [8.298, 0.887, 12.057], [7.919, 6.166, 11.916], [9.28, 10.229, 11.445], [4.613, 0.642, 10.02], [0.346, 10.476, 11.795], [2.967, 1.622, 5.996], [2.766, 3.223, 5.684], [8.082, 9.222, 8.963], [2.188, 3.916, 8.053], [7.916, 7.822, 9.783], [1.365, 1.232, 11.454], [8.873, 7.211, 5.436], [7.969, 4.474, 8.43], [9.904, 9.843, 5.424], [2.728, 4.519, 6.638], [9.578, 4.274, 12.731], [0.227, 0.651, 5.966], [0.451, 7.987, 6.806], [4.494, 1.259, 5.502], [7.168, 3.392, 12.167], [9.114, 10.134, 9.834], [8.22, 4.466, 10.003], [2.772, 8.312, 9.43], [1.325, 1.563, 9.861], [6.295, 8.199, 11.793], [8.563, 2.838, 6.043], [2.889, 1.09, 11.959], [8.208, 5.837, 6.013], [6.885, 1.866, 10.071], [2.876, 1.287, 7.59], [5.635, 1.224, 12.327], [8.455, 3.114, 7.656], [5.592, 3.574, 5.908], [4.052, 4.031, 12.526], [9.53, 8.482, 6.252], [0.432, 0.506, 7.581], [6.58, 5.996, 5.966], [1.726, 0.815, 5.303], [1.752, 7.696, 10.496], [4.114, 5.325, 6.9], [0.811, 6.047, 8.592], [7.326, 1.817, 5.627], [7.754, 7.684, 11.394], [4.173, 9.466, 12.16], [4.334, 0.486, 11.622], [4.716, 8.091, 11.506], [1.43, 6.865, 7.34], [7.027, 1.841, 11.683], [1.761, 5.754, 6.189], [7.28, 4.787, 11.287], [0.676, 4.306, 10.44], [8.563, 4.352, 5.357], [4.085, 6.727, 12.125], [5.712, 1.647, 7.741], [4.321, 8.172, 9.932], [5.797, 2.002, 6.17], [0.99, 0.995, 15.052], [2.737, 7.598, 7.97], [9.898, 2.016, 5.661], [8.194, 3.102, 22.883], [9.668, 10.101, 24.268], [10.134, 1.038, 20.253], [9.669, 3.101, 24.268], [1.83, 8.351, 23.165], [9.056, 9.505, 19.061], [0.463, 4.849, 24.635], [2.943, 6.601, 22.88], [4.266, 8.426, 20.568], [5.664, 6.603, 22.686], [8.522, 1.352, 24.696], [3.271, 4.851, 24.694], [8.192, 6.604, 22.884], [8.993, 10.412, 15.484], [8.732, 4.759, 19.961], [8.326, 1.007, 19.467], [0.463, 8.352, 24.638], [4.39, 4.369, 20.497], [5.663, 10.101, 22.687], [7.661, 8.107, 19.234], [6.895, 8.568, 21.002], [0.64, 6.707, 20.388], [0.417, 3.1, 22.68], [5.711, 1.35, 24.643], [2.945, 3.101, 22.88], [8.523, 8.353, 24.697], [4.417, 3.1, 24.27], [6.495, 10.254, 18.827], [7.08, 1.352, 23.172], [3.27, 1.352, 24.693], [2.436, 10.11, 19.139], [8.614, 4.797, 18.039], [7.082, 4.852, 23.17], [1.984, 3.548, 18.24], [10.263, 5.0, 14.473], [0.523, 9.904, 19.627], [0.414, 10.1, 22.681], [0.127, 4.794, 20.48], [0.415, 6.602, 22.681], [8.524, 4.854, 24.695], [5.41, 10.104, 20.609], [7.078, 8.352, 23.173], [1.832, 4.849, 23.165], [1.389, 4.944, 13.046], [2.925, 8.167, 19.053], [7.95, 3.864, 16.473], [6.885, 4.944, 21.025], [4.414, 10.1, 24.271], [1.301, 8.539, 21.051], [1.177, 5.191, 16.042], [9.042, 6.866, 19.954], [4.795, 6.248, 20.739], [1.831, 1.351, 23.164], [9.668, 6.602, 24.268], [5.822, 6.748, 19.091], [5.712, 4.85, 24.64], [6.405, 2.656, 15.633], [4.415, 6.6, 24.27], [5.666, 3.1, 22.686], [6.13, 1.274, 17.108], [8.124, 1.686, 17.483], [6.136, 5.137, 16.665], [3.27, 8.351, 24.692], [3.604, 6.075, 17.56], [0.462, 1.352, 24.636], [6.912, 1.107, 21.045], [0.934, 7.847, 18.69], [2.708, 6.404, 20.157], [5.89, 3.028, 20.467], [2.942, 10.101, 22.881], [8.191, 10.102, 22.884], [5.71, 8.351, 24.645], [5.755, 5.179, 10.879], [0.021, 7.031, 14.078], [8.448, 5.212, 15.177], [5.203, 3.424, 14.085], [9.673, 8.677, 14.796], [5.068, 7.462, 15.538], [4.362, 9.594, 16.056], [0.293, 0.64, 17.649], [3.566, 3.724, 15.946], [2.595, 4.663, 16.971], [10.18, 1.184, 16.088], [7.946, 2.946, 19.885], [5.639, 6.76, 17.038], [9.753, 3.013, 15.729], [4.378, 1.371, 20.628], [4.081, 0.646, 16.941], [4.319, 8.522, 17.622], [8.844, 8.746, 12.056], [3.018, 2.124, 19.282], [6.009, 10.124, 15.616], [1.144, 7.354, 12.346], [3.161, 9.433, 14.873], [5.641, 2.56, 18.509], [7.181, 7.674, 17.223]]}, "structure_after_r2SCAN": {"cell_angstrom": [10.5, 10.5, 30.0], "elements": "O O O Si O Si Si Si Si O O O Si O O Si O O Si O Si O O Si O Si O Si O Si O O O O O Si O O Si O Si O O O O O O Si O O O O O O O Si O Si Si Si Si O Si O O O O O Si O O O O Hf O Hf Hf O O O O O O O O O Hf Hf O O O Hf O Hf O O O O Hf O Hf O O O Hf O Hf Hf O O O O Hf Hf Hf O Hf Hf O Hf O O O Hf Hf Hf O O O Hf O Hf O O O O O O O O Hf O O O O O O Hg Hg O Mo O O Mo Mo O Mo O O O O O Hg O Hg O O O", "tags": "101001111001011111000011000010001111110101010010000100011110101101010100221221221222211121211122222122112111212212211112111122121221112121111222111111111111111111111111", "positions_angstrom": [[3.209, 5.267, 10.028], [8.64, 5.703, 7.584], [2.26, 9.828, 9.202], [5.654, 4.928, 6.774], [6.681, 10.021, 8.883], [5.944, 0.927, 9.14], [0.55, 4.141, 12.091], [4.228, 5.307, 11.299], [1.764, 4.904, 9.328], [6.353, 4.644, 8.22], [8.553, 8.902, 7.465], [0.831, 2.566, 12.316], [1.719, 0.686, 8.565], [8.266, 0.95, 12.048], [7.926, 6.227, 11.92], [9.25, 10.31, 11.421], [4.606, 0.647, 10.018], [0.303, 10.596, 11.807], [2.967, 1.622, 5.996], [2.766, 3.223, 5.684], [8.082, 9.222, 8.963], [2.188, 3.916, 8.053], [7.945, 7.829, 9.784], [1.355, 1.333, 11.458], [8.873, 7.211, 5.436], [7.969, 4.474, 8.43], [9.904, 9.843, 5.424], [2.728, 4.519, 6.638], [9.544, 4.366, 12.668], [0.227, 0.651, 5.966], [0.451, 7.987, 6.806], [4.494, 1.259, 5.502], [7.14, 3.443, 12.171], [9.106, 10.17, 9.815], [8.247, 4.487, 10.002], [2.787, 8.325, 9.417], [1.319, 1.594, 9.851], [6.307, 8.282, 11.762], [8.563, 2.838, 6.043], [2.872, 1.126, 11.944], [8.208, 5.837, 6.013], [6.86, 1.894, 10.07], [2.876, 1.287, 7.59], [5.596, 1.288, 12.324], [8.455, 3.114, 7.656], [5.592, 3.574, 5.908], [3.88, 4.082, 12.278], [9.53, 8.482, 6.252], [0.432, 0.506, 7.581], [6.58, 5.996, 5.966], [1.726, 0.815, 5.303], [1.829, 7.654, 10.509], [4.114, 5.325, 6.9], [0.811, 6.047, 8.592], [7.326, 1.817, 5.627], [7.761, 7.74, 11.393], [4.165, 9.504, 12.166], [4.318, 0.524, 11.618], [4.73, 8.155, 11.477], [1.43, 6.865, 7.34], [6.985, 1.898, 11.684], [1.761, 5.754, 6.189], [7.319, 4.828, 11.29], [0.8, 4.38, 10.505], [8.563, 4.352, 5.357], [4.13, 6.77, 12.07], [5.712, 1.647, 7.741], [4.343, 8.243, 9.903], [5.797, 2.002, 6.17], [0.949, 1.733, 15.518], [2.737, 7.598, 7.97], [9.898, 2.016, 5.661], [7.637, 3.888, 22.8], [9.111, 10.887, 24.185], [9.567, 2.012, 20.357], [9.112, 3.887, 24.185], [1.273, 9.137, 23.082], [8.503, 10.366, 19.329], [-0.094, 5.635, 24.552], [2.386, 7.387, 22.797], [3.728, 9.249, 20.47], [5.107, 7.389, 22.603], [7.965, 2.138, 24.613], [2.714, 5.637, 24.611], [7.635, 7.39, 22.801], [9.008, 10.89, 15.431], [8.175, 5.582, 19.824], [7.83, 1.889, 19.448], [-0.094, 9.138, 24.556], [3.813, 5.214, 20.448], [5.106, 10.887, 22.604], [7.111, 8.96, 19.163], [6.297, 9.296, 20.938], [0.107, 7.498, 20.254], [-0.14, 3.886, 22.597], [5.155, 2.137, 24.56], [2.389, 3.887, 22.797], [7.966, 9.139, 24.614], [3.86, 3.886, 24.187], [5.964, 11.004, 18.768], [6.524, 2.138, 23.089], [2.713, 2.138, 24.61], [1.809, 11.069, 19.353], [8.212, 5.48, 17.894], [6.525, 5.638, 23.087], [1.479, 4.218, 18.152], [10.016, 5.352, 14.365], [-0.085, 10.782, 19.952], [-0.143, 10.886, 22.598], [-0.446, 5.602, 20.376], [-0.142, 7.388, 22.598], [7.967, 5.64, 24.612], [4.88, 10.921, 20.562], [6.522, 9.139, 23.09], [1.276, 5.636, 23.082], [1.29, 5.158, 13.114], [2.301, 9.145, 19.034], [7.568, 4.496, 16.349], [6.316, 5.775, 20.942], [3.857, 10.887, 24.188], [0.834, 9.25, 21.05], [0.878, 5.758, 15.914], [8.486, 7.656, 19.799], [4.284, 7.084, 20.62], [1.274, 2.138, 23.081], [9.111, 7.388, 24.185], [5.333, 7.481, 18.964], [5.155, 5.637, 24.557], [5.971, 3.314, 15.607], [3.858, 7.386, 24.187], [5.11, 3.886, 22.603], [5.57, 1.963, 17.108], [7.574, 2.42, 17.442], [5.906, 5.942, 16.453], [2.713, 9.137, 24.609], [3.409, 6.416, 17.293], [-0.094, 2.138, 24.553], [6.39, 1.905, 20.972], [0.31, 8.843, 18.698], [2.166, 7.261, 19.887], [5.291, 3.847, 20.395], [2.385, 10.888, 22.798], [7.634, 10.888, 22.801], [5.154, 9.137, 24.562], [5.802, 5.229, 10.85], [-0.124, 7.413, 13.993], [8.18, 5.697, 14.945], [4.859, 3.74, 13.967], [9.668, 9.126, 14.75], [4.649, 8.248, 15.456], [3.913, 10.217, 15.962], [-0.344, 1.413, 17.876], [3.099, 3.996, 15.832], [2.265, 5.111, 16.812], [9.916, 1.796, 16.188], [7.303, 3.8, 19.78], [5.198, 7.449, 16.941], [9.415, 3.565, 15.707], [3.857, 2.17, 20.66], [3.59, 1.168, 17.012], [3.576, 9.063, 17.482], [8.827, 8.832, 12.039], [2.452, 2.84, 19.284], [5.541, 10.869, 15.595], [1.048, 7.608, 12.314], [2.778, 10.241, 14.706], [5.0, 3.29, 18.453], [6.664, 8.505, 17.18]]}, "run_times": ["melt and quench of 2 cells with the learned potential PET-MAD, 64 runs (168 atoms): 3,523 to 6,731 s each on 4 vCPUs (AMD EPYC, Intel Xeon).", "r²SCAN relaxation, 121 runs (168 atoms): 166 to 1,417 s each on 16 vCPUs (AMD EPYC, Intel Xeon).", "HSE06 single point, 3 runs (168 atoms): 482 to 1,076 s each on 16 vCPUs (AMD EPYC, Intel Xeon)."]}